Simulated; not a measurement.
{"formula": "YNi5Zn7", "space_group": "Imm2", "property": "optical response and colour of a metal", "method": {"name": "r²SCAN", "program": "dft", "known_error": "In our tests on 21 metals, its reflectance near 633 nm missed the measured one by 4 percentage points in the median, but by 19 to 28 in copper, TiN and AuAl₂, and in an earlier test by 38 in VN."}, "notes": ["The spectrum is that of independent particles, without local fields or spin–orbit coupling. The free electrons' damping isn't calculated, but taken as 0.1 eV. The transitions between bands are smeared by 0.1 eV, and their lifetimes, which would smooth peaks and dips, are left out.", "A reflectance is a flat surface's at normal incidence, and the colour is that of its mirror reflection in daylight. They and ε are means over polarisations. The film is free-standing and has that mean ε, and the sunlight is AM1.5G. The sphere is far smaller than the wavelength, and a value for a range is a mean over photon energy.", "The lowest plasmon is taken as the first energy at which ε₁ rises through zero with an ε₂ under 2, or under 5 if that zero is sharp. The strongest peak of energy loss can lie far higher. Over 8 eV ε₁ often grazes zero, so the plasmon can be many eV wide, and another zero could have counted. Its energy hasn't been tested against measurement."], "values": {"unscreened_plasma_energy_of_free_electrons_eV": 4.43, "least_unscreened_plasma_energy_over_polarisations_eV": 3.07, "polarisation_of_plasmon_and_onset": "along c", "lowest_plasmon_eV": 13.47, "interband_onset_eV": null, "reflectance_percent": {"450 nm": 57, "550 nm": 59, "633 nm": 62, "650 nm": 63}, "permittivity_at_633_nm": {"ε1": -7.3, "ε2": 19}, "interband_ε2": {"0.5 eV": 104, "0.75 eV": 54, "1 eV": 39, "1.25 eV": 26, "1.5 eV": 22, "2 eV": 18, "3 eV": 12, "5 eV": 5.7}, "plasmonic_quality_−ε1/ε2_at_633_nm": 0.39, "colour_CIELAB": {"L*": 81, "a*": 2, "b*": 3, "C*": 3}, "sunlight_absorbed_by_an_opaque_piece_percent": 34, "daylight_through_a_10_nm_film_percent": 25, "width_of_hyperbolic_range_eV": 0.0, "absorption_of_a_small_sphere_in_water_um2_per_um3": {"400 to 700 nm": 17, "700 to 1350 nm": 4.4}, "mean_interband_ε2_from_800_to_2500_nm": 43}, "structure": {"cell": {"a": 4.949, "b": 8.431, "c": 8.367}, "sites": [["Y", "2a", 0, 0, 0], ["Ni", "2b", 0, 0.5, 0.2906], ["Ni", "8e", 0.2488, 0.2497, 0.7671], ["Zn", "2a", 0, 0, 0.3509], ["Zn", "2a", 0, 0, 0.6646], ["Zn", "2b", 0, 0.5, 0.7427], ["Zn", "4d", 0, 0.2846, 0.5137], ["Zn", "4d", 0, 0.3474, 0.0254]], "relaxed_in": "r²SCAN", "starting_structure": "a calculated one from the Alexandria database"}, "ground_state": {"method": "r²SCAN", "program": "dft", "energy_above_hull_meV_per_atom": 24, "magnetic_order": "none"}, "notes_on_the_results": {"notes": ["The free electrons' plasma energy is 4.43 eV (3.1 along a, 3.9 along b and 5.9 along c). The plasmon is given for light polarised along c, where the crystal conducts best. With the transitions between bands, the lowest plasmon lies at 13.47 eV, where that polarisation's ε₁ rises through zero and ε₂, with the free electrons' part, is 1.1.", "For light polarised along c, the ε₂ of the transitions between bands is already over 1 at 0.3 eV, the lowest energy that is looked at, so no onset is given. A clear window, in which it stays under 1 just above the plasmon, is looked for only where the plasmon lies under 5 eV.", "At 633 nm, depending on the polarisation, it reflects 59% along a, 63% along b and 65% along c, a contrast of 6 points.", "The absorption of a small sphere of it in water has no strong, clear peak between 0.5 and 5 eV, but rises to 88 μm² per μm³ by 5 eV. The sphere's plasmon needs ε₁ near −3.5 and a small ε₂.", "From 1.50 eV to 1.60 eV, ε₁ is negative for one polarisation and positive for another. But to count as hyperbolic it has to be larger in size than ε₂ in both, and no such range is 0.05 eV wide. Within that stretch it comes nearest at 1.56 eV, where ε is 0.19 + 27i along a, −15 + 19i along b and −14 + 20i along c."]}, "run_times": {"this_property": ["r²SCAN single point with independent-particle optics (13 atoms, 360 k-points, 179 bands, k·p interpolation between the k-points): 4.0 min on 4 vCPUs (AMD EPYC)."]}}